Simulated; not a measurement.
{"formula": "Cu2ZrTe3", "space_group": "C2/m", "property": "point defect", "of": {"defect": "Zr on Cu's site", "site": ["Cu", "4i", 0.0487, 0, 0.1482]}, "method": {"name": "HSE06 supercell at one k-point, with the atoms held where r²SCAN+rVV10 left them after a search in PBEsol, and corrected for its size", "program": "VASP 6.6.1, with our DFT code for the band gap and the permittivities, and pydefect 0.10.1 for the correction", "known_error": "This sort of defect wasn't checked systematically, but donors' levels deeper than 0.1 eV were 0.3 eV from measured ones on average, and anion vacancies' 0.5 eV; those tests had no host whose gap r²SCAN closes."}, "notes": ["Where Zr has a partly filled d or f shell, its levels are less sure, since its structures and spins come from semilocal functionals, and a hybrid too can misplace such a shell.", "Each charge's spin was chosen at a k-point that splits degenerate levels, and in PBEsol unless another came close there, so a higher one may be the true one. Only the nearest neighbours are listed, so longer bonds may be left out.", "The remaining notes are on the crystal's structure and ground state.", "r²SCAN+rVV10 puts Cu's and Ag's filled d levels too high, so such a compound's gap is typically 0.6 to 1.1 eV too narrow, and can close."], "caution": "Some of these results are doubtful; see the notes after them.", "structure": {"cell": {"a": 20.375, "b": 4.062, "c": 7.289, "beta": 98.83}, "sites": [["Cu", "4i", 0.0487, 0, 0.1482], ["Cu", "4i", 0.2857, 0, 0.576], ["Zr", "4i", 0.3539, 0, 0.9493], ["Te", "4i", 0.079, 0, 0.8171], ["Te", "4i", 0.2499, 0, 0.2204], ["Te", "4i", 0.4154, 0, 0.6372]], "relaxed_in": "r²SCAN+rVV10", "starting_structure": "a calculated one from the Materials Project"}, "values": {"host_band_gap_eV": 0.3, "stable_charges": [1, 0], "further_charges_may_be_stable": true, "transition_levels": [{"charges": "+1/0", "above_valence_band_eV": null, "below_conduction_band_eV": null}]}, "ground_state": {"method": "r²SCAN+rVV10", "program": "our DFT code", "energy_above_hull_meV_per_atom": 0, "magnetic_order": "none"}, "notes_on_the_results": {"notes": ["Charges from +3 to −1 were calculated, in a supercell of 48 atoms whose images lie 10.9 Å apart. There, at one mean-value k-point, away from Γ, VASP relaxed 20 defect structures with PBEsol, and then, with r²SCAN+rVV10, the best at each charge that the defect held. A relaxation stops, often at its first step in the second functional, once it is predicted to gain under 4 meV more in the first or 8 meV in the second, and that gain is counted. One that runs out of steps may have up to 50 meV left. The size correction (after Kumagai and Oba) uses a static permittivity of 11 to 21 by axis, from our DFT code's perturbation theory with r²SCAN. That functional gives this crystal next to no gap, so the permittivity is a rough one, from a coarse k-mesh that avoids the points of high symmetry, and with the response to a field in HSE06. Of two sites it is on the one that is lowest at a charge of +3, by 0.42 eV in PBEsol. Its other charges were started only there, and on another site its levels may differ.", "VASP then ran HSE06 on four of the defect's structures and on the perfect cell, with the atoms held. Those are the states that were stable in r²SCAN or might become so, with any other spin that lay lowest in PBEsol but that neither of the two could hold, and the hybrid hasn't tested any other charge. The valence-band top is the perfect cell's highest level, moved by r²SCAN's step from its k-point to the true top, and the gap of 0.3 eV is HSE06's by our DFT code. Spin–orbit coupling is left out, and may narrow that gap by up to a few tenths of an eV.", "As the Fermi level rises through the gap, the defect's charge goes from +1 to 0. (+1/0) isn't settled: at a charge of 0, a further electron may well be held like the one before it, but this method can't show by how much. It isn't known whether the defect can turn negative.", "Counting from the valence-band top, the study from r²SCAN+rVV10's energies, in the same gap, has (+1/0) not settled.", "At a charge of +1, with two unpaired electrons and 89% of the atoms' spin on three Zr, it has 4 Te at 2.75 to 2.87 Å, 1 Cu at 2.91 Å and 2 Zr at 3.22 Å, where Cu had 4 Te at 2.58 to 2.65 Å, 1 Cu at 2.70 Å and 2 Zr at 3.00 Å, and lies 0.4 Å off the site.", "These further numbers aren't settled. By HSE06's own states, at +2, +1, 0 and −1, (+1/0) lies 0.06 eV inside the conduction band.", "In r²SCAN+rVV10 the crystal's bands meet or nearly do, so its step to the valence-band top is rough."]}, "run_times": {"this_property": ["Our DFT code, r²SCAN single point (12 atoms, 36 k-points): 10 s on 4 vCPUs (AMD EPYC).", "Our DFT code, r²SCAN single point (12 atoms, 360 k-points): 16 s on 16 vCPUs (AMD EPYC).", "Our DFT code, r²SCAN single point with band energies, 3 runs (12 atoms, 160 k-points): from 10 s (bands at 21 k-points) to 22 s (bands at 233 k-points) on 16 vCPUs (AMD EPYC), summing to 43 s.", "Our DFT code, r²SCAN single point with band energies (12 atoms, 80 k-points, bands at 4 k-points): 20 s on 4 vCPUs (AMD EPYC).", "Our DFT code, HSE06 single point with band energies, 4 runs (12 atoms, 64 k-points): from 6.2 min (bands at 3 k-points) to 8.2 min (bands at 11 k-points) on 16 vCPUs (AMD EPYC), summing to 30 min.", "Our DFT code, HSE06 single point (12 atoms, 64 k-points): 3.6 min on 16 vCPUs (AMD EPYC).", "Our DFT code, r²SCAN DFPT permittivity and Born charges with their ground state, stopped by an error (12 atoms, 36 k-points): 4.5 min on 16 vCPUs (AMD EPYC).", "Our DFT code, HSE06 DFPT permittivity and Born charges with their ground state (12 atoms, 36 k-points): 46 min on 32 vCPUs (AMD EPYC).", "Our DFT code, r²SCAN DFPT Γ-point phonons with their ground state (12 atoms, 36 k-points): 19 min on 16 vCPUs (AMD EPYC).", "pydefect, finite-size charge corrections, 25 runs: 2 to 6 s each on 4 vCPUs (AMD EPYC), summing to 63 s.", "Its runs, timed or not, include those on the perfect crystal, and the semilocal search for the defect's structures."]}}